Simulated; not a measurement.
{"formula": "Fe3AgN", "space_group": "Pm-3m", "property": "plasma frequency and Fermi velocity", "method": {"name": "r²SCAN", "program": "The DFT code and BoltzTraP2 26.3.1", "known_error": "In our tests on 28 metals, its plasma frequencies missed the measured ones by 13% in the median and were mostly too high, most of all in the magnets Fe and FeSn, at 1.7 and 2.6 times the measured."}, "notes": ["BoltzTraP2 interpolated the bands from 140 irreducible k-points. The sums over the Fermi surface are at 300 K, without spin–orbit coupling. The plasma frequency is Drude's, unscreened. All electrons are taken to have one mean free path λ, which isn't calculated. Correlations that make electrons heavier are left out.", "These are the figures of the magnetic order that is given, and can change much with that order.", "The remaining notes are on the crystal's structure and ground state.", "r²SCAN can give a metal moments that are too large, or that the real one lacks, and can choose the wrong order."], "values": {"plasma_frequency_eV": 3.16, "rms_fermi_velocity_1e5_m_per_s": 2.94, "resistivity_times_mean_free_path_1e-16_ohm_m2": 16.9, "spin_polarisation_of_current_percent": -2}, "structure": {"cell": {"a": 3.879}, "sites": [["Fe", "3c", 0, 0.5, 0.5], ["Ag", "1a", 0, 0, 0], ["N", "1b", 0.5, 0.5, 0.5]], "relaxed_in": "r²SCAN", "starting_structure": "a calculated one from the Alexandria database"}, "ground_state": {"method": "r²SCAN", "program": "dft", "energy_above_hull_meV_per_atom": 117, "magnetic_order": "ferromagnetic"}, "notes_on_the_results": {"notes": ["The mean plasma frequency is 2.21 eV for the majority spin and 2.25 eV for the minority spin, which add in squares. In these sums the two spins have 0.05 and 0.46 states per eV and atom, with root-mean-square velocities of 6.41 and 2.22 × 10⁵ m/s. With one relaxation time, the current's spin polarisation is 2%, in favour of the minority spin."]}, "run_times": {"this_property": ["r²SCAN single point with band energies, 3 runs (5 atoms, 1,458 k-points, spin-polarised): from 14 s (bands at 60 k-points) to 31 s (bands at 320 k-points) on 4 vCPUs (Intel Xeon), summing to 66 s.", "BoltzTraP2, band interpolation and Boltzmann transport, 2 runs (5 atoms, 7 bands): 12 s (60 irreducible k-points) and 12 s (140 irreducible k-points) on 4 vCPUs (Intel Xeon).", "Together these used 6.0 vCPU-minutes."]}}